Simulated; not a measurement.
{"material": "amorphous SiO₂/largely crystalline HfO₂ with an oxide layer of 50% Mg and 50% Po, at 10.9×10¹⁴ cations/cm²", "family": "thinner and thicker dipole layers between amorphous silica and largely crystalline hafnia", "design": {"dopant": "Mg", "codopant": "Po", "share": 50, "cations": 12}, "added_cations_1e14_per_cm2": {"Mg": 5.44, "Po": 5.44}, "method": "Learned potentials made this structure. NEP89 quenched the two films, and PET-MAD relaxed them, and then, with every mass set to 25 u, melted the middle of the stack at 5000 K, held it at 3200 K for 4.5 ps, cooled it to 1400 K in 9 ps and then to 100 K, and relaxed it. r²SCAN at 500 eV (PAW, Γ point, dipole correction) then relaxed it for up to 12 steps, towards 0.12 eV/Å. Atoms tagged 0 stayed where the potentials put them, and those tagged 2 moved as one body. The undoped stacks' and crystalline oxides' values were calculated beforehand in the DFT code, with the same PAW files. A threshold shift is the vacuum step of a blank, which is the same stack with a layer of HfO₂, less this stack's. The blank's layer has as many cations as this one. What HSE06 adds to the blank is taken from a blank with eight. No cell was tested for whether bonds still join the silica to the hafnia.", "check_against_measurements": "At this dose the method failed its check. With La, Al and Y, mean shifts from the blank were 0.37 V off, where predicting no shift gives 0.29, though the three came out in the measured order. From the stack with no layer, which wasn't the check's zero, they were 0.20 V off. The measured values were interpolated or scaled from other doses, and the other elements and quantities are unchecked at this one. Measured with Mg alone, in other stacks: −0.2 V (Ritzenthaler et al., ICICDT 2015) and −0.5 V (Sato et al., VLSI Symposium 2008), both at unknown doses. No measured shift was compared for Po.", "limits": "There is no silicon channel, gate metal or fixed charge, and the layer was put at the interface by hand. The potentials have no explicit long-range electrostatics. PET-MAD's energies favour large dipoles more than r²SCAN's do, so it probably exaggerates differences between layers. The slab's free faces can set its gap. The melt's height is fixed by an assumed volume for each oxide, which the added thickness mostly repeats.", "note": "This is one small glass. Its step scatters from glass to glass by 0.6 to 1.2 V, depending on the layer, so only the mean of many is a prediction. A state's shares are as the DFT code divides it among the atoms, and another division would give other shares.", "zero_of_the_shifts": "The blank only adds HfO₂ to HfO₂, which should shift nothing, yet its vacuum step lies 0.41 ± 0.05 V from that of the stack with no layer, for an unknown cause. So the zero of these shifts is unsure by about that much, and those from the blank were mostly more negative than the measured ones.", "threshold_shift_of_all_cells_V": {"mean": -0.661, "standard_error": 0.072, "cells": 127, "mean_from_the_stack_with_no_layer": -0.252}, "r2SCAN": {"vacuum_step_hafnia_less_silica_eV": -2.033, "slab_gap_eV": 2.044, "highest_filled_state_shares": {"O": 0.94, "Si": 0.03, "Hf": 0.01, "Po": 0.0, "Mg": 0.02}, "lowest_empty_state_shares": {"O": 0.49, "Si": 0.01, "Hf": 0.03, "Po": 0.46, "Mg": 0.01}, "threshold_shift_V": 0.936, "largest_force_left_eV_per_angstrom": 0.215, "dopants": {"Mg": {"effective_coordination_number": 4.48, "oxygen_bond_angstrom": 2.061, "share_of_its_oxygens_on_Si": 0.32, "share_of_its_oxygens_on_Hf": 0.71}, "Po": {"effective_coordination_number": 3.73, "oxygen_bond_angstrom": 2.088, "share_of_its_oxygens_on_Si": 0.29, "share_of_its_oxygens_on_Hf": 0.62}}, "Si_O_Si_bridges": 39, "oxygens_on_one_Si": 18, "O_O_bonds": 0}, "structure_from_the_learned_potentials": {"cell_angstrom": [10.5, 10.5, 30.0], "elements": "O O Si O Si Si Si O O O O Si O O O O O O O Si O Si O Si O Si Si O O Si O Si O O O O O Si O O Si O Si Si O O Si O O O O Si Si O O O Si O Si O O O O O O O O Si O Si Si O O O O O Hf O O Hf Hf Hf O O Hf O O O O O Hf O O Hf Hf Hf Hf O O O O O Hf O Hf O O O Hf O O O O O O O Hf Hf Hf Hf Hf O Hf Hf O O O O O O Hf O O Hf O O O Hf O O Hf O O O O Po O O O Mg O O Mg O Mg Po O Po O O O O Mg Po O Po O O Mg Mg O O Po O", "tags": "101011100100100101101010100100100100001110111010000001001110011101100010112121111111211222211212121111211221211222221111112121111111211112211111111111111111111111111111111111", "positions_angstrom": [[3.444, 1.178, 9.858], [4.858, 1.587, 7.549], [4.815, 6.634, 9.433], [4.294, 5.002, 6.627], [0.737, 2.896, 11.408], [2.347, 0.266, 10.685], [9.264, 7.644, 11.442], [9.667, 4.363, 6.031], [8.791, 8.791, 8.175], [1.075, 1.3, 11.02], [9.619, 6.216, 7.695], [8.195, 3.984, 6.652], [4.002, 5.401, 10.115], [8.882, 0.385, 5.08], [7.023, 5.058, 6.296], [9.887, 3.209, 10.544], [2.601, 3.229, 5.815], [10.483, 1.473, 16.068], [7.348, 2.398, 10.124], [2.325, 1.642, 5.916], [1.882, 3.902, 10.881], [7.65, 1.052, 5.926], [10.177, 8.689, 12.321], [9.894, 7.629, 8.431], [5.16, 7.729, 10.55], [5.708, 5.776, 6.884], [1.197, 8.036, 6.155], [6.45, 6.067, 12.518], [0.794, 8.129, 7.753], [0.125, 5.529, 6.601], [5.443, 2.137, 11.86], [8.999, 10.402, 8.18], [2.305, 1.253, 7.519], [3.911, 5.126, 16.067], [0.942, 1.291, 5.174], [7.701, 0.554, 7.478], [5.988, 5.991, 8.471], [3.509, 1.893, 8.426], [8.129, 0.7, 12.548], [7.85, 8.392, 11.273], [3.046, 4.937, 11.346], [0.524, 9.231, 5.303], [7.009, 3.834, 14.632], [0.408, 8.946, 13.803], [0.654, 2.829, 13.028], [8.339, 3.732, 8.249], [5.413, 5.141, 16.648], [3.242, 3.494, 8.436], [4.696, 9.592, 6.992], [5.389, 7.23, 6.222], [7.774, 2.646, 5.873], [4.857, 0.524, 6.291], [4.173, 8.086, 6.9], [7.888, 4.843, 10.662], [3.883, 7.493, 8.393], [3.593, 0.827, 5.307], [8.427, 3.535, 9.867], [6.556, 5.23, 15.456], [7.826, 5.307, 12.21], [1.544, 5.079, 7.261], [6.196, 0.616, 5.392], [3.884, 4.159, 12.528], [2.499, 2.784, 15.819], [5.485, 6.549, 17.51], [0.556, 6.672, 5.534], [9.079, 0.287, 9.75], [9.995, 7.356, 10.031], [10.387, 0.167, 5.66], [2.803, 8.039, 6.039], [2.924, 4.26, 7.03], [4.552, 2.752, 13.046], [10.269, 0.291, 7.27], [5.037, 2.877, 21.489], [8.525, 1.267, 22.155], [6.159, 4.718, 23.096], [2.422, 6.3, 11.95], [1.884, 6.464, 24.073], [5.131, 6.596, 21.599], [7.924, 2.93, 15.609], [8.899, 4.69, 20.08], [1.412, 1.655, 14.507], [5.54, 3.084, 19.307], [0.893, 2.594, 18.173], [8.573, 8.21, 22.076], [9.569, 1.216, 23.851], [2.071, 10.08, 18.145], [3.419, 2.915, 18.718], [6.157, 1.218, 23.103], [8.355, 2.965, 24.198], [3.214, 8.216, 24.034], [7.047, 6.47, 22.478], [1.948, 6.902, 18.084], [8.829, 1.371, 18.297], [1.884, 9.962, 24.076], [4.148, 8.24, 22.23], [7.048, 2.967, 22.478], [1.738, 2.706, 20.164], [8.353, 6.46, 24.193], [10.135, 6.306, 19.624], [9.647, 9.338, 18.369], [7.836, 10.004, 20.393], [0.57, 8.45, 20.569], [9.571, 4.716, 23.838], [4.932, 9.364, 17.687], [6.154, 8.003, 12.297], [3.21, 1.214, 24.024], [0.132, 2.958, 23.135], [3.1, 1.104, 20.427], [7.047, 9.968, 22.481], [8.531, 4.716, 22.133], [2.631, 6.544, 22.146], [8.353, 9.962, 24.204], [0.132, 6.463, 23.137], [0.131, 9.962, 23.146], [6.157, 8.218, 23.105], [0.844, 4.711, 24.911], [4.043, 4.778, 21.858], [4.132, 1.176, 22.226], [9.265, 3.066, 17.04], [9.002, 8.175, 20.013], [0.261, 0.471, 17.848], [5.004, 4.9, 19.952], [9.569, 8.216, 23.847], [7.345, 10.302, 18.388], [3.212, 4.718, 24.023], [3.223, 8.134, 20.165], [1.42, 6.148, 15.346], [0.514, 0.791, 19.982], [5.936, 1.193, 18.552], [5.702, 3.824, 17.488], [1.655, 6.701, 20.171], [2.657, 9.885, 22.224], [0.844, 1.216, 24.92], [3.865, 9.945, 13.853], [8.297, 4.271, 18.268], [10.439, 4.712, 16.737], [7.045, 8.365, 14.256], [1.883, 2.963, 24.071], [0.843, 8.21, 24.918], [5.128, 9.955, 21.615], [2.033, 9.874, 20.187], [2.267, 4.75, 20.36], [7.396, 3.05, 20.434], [2.606, 2.918, 22.162], [3.399, 1.73, 13.564], [4.109, 0.559, 16.936], [5.237, 0.26, 15.227], [9.107, 6.318, 12.36], [3.114, 10.231, 12.011], [9.872, 0.175, 11.571], [0.443, 0.059, 13.654], [3.761, 8.092, 15.512], [7.064, 10.468, 14.3], [7.32, 8.193, 18.599], [3.744, 7.794, 17.44], [3.143, 6.65, 14.221], [10.189, 8.361, 15.131], [6.729, 0.736, 11.076], [1.92, 8.37, 13.61], [7.632, 6.448, 20.472], [7.609, 9.872, 16.36], [4.233, 8.031, 13.0], [2.722, 8.216, 11.436], [0.195, 6.81, 16.739], [7.936, 4.155, 13.345], [2.318, 4.054, 17.283], [5.612, 3.112, 14.254], [5.742, 10.045, 12.806], [9.137, 1.571, 20.343], [5.96, 6.58, 19.456], [1.777, 9.398, 10.136], [10.268, 3.31, 20.413], [7.279, 7.854, 16.209], [2.587, 0.08, 15.404]]}, "structure_after_r2SCAN": {"cell_angstrom": [10.5, 10.5, 30.0], "elements": "O O Si O Si Si Si O O O O Si O O O O O O O Si O Si O Si O Si Si O O Si O Si O O O O O Si O O Si O Si Si O O Si O O O O Si Si O O O Si O Si O O O O O O O O Si O Si Si O O O O O Hf O O Hf Hf Hf O O Hf O O O O O Hf O O Hf Hf Hf Hf O O O O O Hf O Hf O O O Hf O O O O O O O Hf Hf Hf Hf Hf O Hf Hf O O O O O O Hf O O Hf O O O Hf O O Hf O O O O Po O O O Mg O O Mg O Mg Po O Po O O O O Mg Po O Po O O Mg Mg O O Po O", "tags": "101011100100100101101010100100100100001110111010000001001110011101100010112121111111211222211212121111211221211222221111112121111111211112211111111111111111111111111111111111", "positions_angstrom": [[3.466, 1.207, 9.87], [4.858, 1.587, 7.549], [4.888, 6.724, 9.407], [4.294, 5.002, 6.627], [0.767, 3.05, 11.328], [2.29, 0.383, 10.659], [9.309, 7.79, 11.429], [9.667, 4.363, 6.031], [8.791, 8.791, 8.175], [1.039, 1.453, 10.944], [9.619, 6.216, 7.695], [8.195, 3.984, 6.652], [4.052, 5.586, 10.204], [8.882, 0.385, 5.08], [7.023, 5.058, 6.296], [9.93, 3.411, 10.497], [2.601, 3.229, 5.815], [10.634, 1.9, 15.978], [7.389, 2.632, 10.28], [2.325, 1.642, 5.916], [1.962, 3.991, 10.799], [7.65, 1.052, 5.926], [10.267, 8.845, 12.257], [9.894, 7.629, 8.431], [5.491, 7.862, 10.341], [5.708, 5.776, 6.884], [1.197, 8.036, 6.155], [6.491, 6.225, 12.477], [0.794, 8.129, 7.753], [0.125, 5.529, 6.601], [5.432, 2.257, 11.83], [8.999, 10.402, 8.18], [2.305, 1.253, 7.519], [4.152, 5.671, 16.061], [0.942, 1.291, 5.174], [7.701, 0.554, 7.478], [5.988, 5.991, 8.471], [3.509, 1.893, 8.426], [8.131, 0.845, 12.505], [7.932, 8.594, 11.308], [3.036, 5.068, 11.338], [0.524, 9.231, 5.303], [7.103, 4.023, 14.489], [0.409, 9.138, 13.768], [0.707, 3.022, 12.946], [8.339, 3.732, 8.249], [5.715, 5.546, 16.458], [3.242, 3.494, 8.436], [4.696, 9.592, 6.992], [5.389, 7.23, 6.222], [7.774, 2.646, 5.873], [4.857, 0.524, 6.291], [4.173, 8.086, 6.9], [7.971, 5.1, 10.55], [3.883, 7.493, 8.393], [3.593, 0.827, 5.307], [8.46, 3.714, 9.852], [6.771, 5.488, 15.214], [7.867, 5.479, 12.116], [1.544, 5.079, 7.261], [6.196, 0.616, 5.392], [3.897, 4.353, 12.546], [2.628, 3.181, 15.603], [5.962, 7.014, 17.194], [0.556, 6.672, 5.534], [9.024, 0.358, 9.738], [10.032, 7.414, 10.04], [10.387, 0.167, 5.66], [2.803, 8.039, 6.039], [2.924, 4.26, 7.03], [4.599, 2.935, 13.011], [10.269, 0.291, 7.27], [5.239, 3.427, 21.356], [8.71, 1.81, 22.004], [6.358, 5.267, 22.94], [2.293, 6.371, 11.965], [2.084, 7.013, 23.917], [5.34, 7.131, 21.452], [8.037, 3.194, 15.508], [9.069, 5.199, 19.909], [1.505, 1.884, 14.41], [5.661, 3.557, 19.162], [1.057, 3.091, 18.034], [8.764, 8.749, 21.922], [9.769, 1.764, 23.695], [2.233, 10.64, 18.064], [3.589, 3.411, 18.547], [6.357, 1.766, 22.948], [8.555, 3.514, 24.042], [3.413, 8.765, 23.878], [7.246, 7.019, 22.322], [2.222, 7.364, 17.977], [8.975, 1.856, 18.171], [2.084, 10.51, 23.921], [4.356, 8.782, 22.077], [7.247, 3.516, 22.322], [1.917, 3.263, 20.03], [8.553, 7.009, 24.037], [10.344, 6.808, 19.421], [9.828, 9.786, 18.174], [8.039, 10.524, 20.225], [0.732, 8.959, 20.422], [9.771, 5.265, 23.682], [4.921, 9.68, 17.562], [6.163, 8.147, 12.167], [3.409, 1.762, 23.868], [0.332, 3.507, 22.979], [3.27, 1.652, 20.297], [7.247, 10.516, 22.325], [8.725, 5.253, 21.975], [2.846, 7.027, 22.002], [8.552, 10.51, 24.048], [0.331, 7.012, 22.981], [0.331, 10.51, 22.99], [6.356, 8.766, 22.949], [1.044, 5.26, 24.755], [4.312, 5.318, 21.79], [4.328, 1.719, 22.081], [9.396, 3.504, 16.892], [9.203, 8.676, 19.87], [0.42, 0.945, 17.76], [5.209, 5.429, 19.762], [9.769, 8.765, 23.691], [7.508, 10.802, 18.247], [3.411, 5.266, 23.867], [3.379, 8.685, 20.115], [1.742, 6.544, 15.418], [0.65, 1.288, 19.871], [6.061, 1.617, 18.444], [5.94, 4.255, 17.354], [1.875, 7.224, 20.051], [2.874, 10.445, 22.092], [1.044, 1.765, 24.764], [3.927, 10.083, 13.763], [8.501, 4.801, 18.081], [10.59, 5.128, 16.546], [6.997, 8.568, 14.3], [2.083, 3.512, 23.915], [1.042, 8.759, 24.762], [5.335, 10.503, 21.46], [2.202, 10.414, 20.093], [2.389, 5.268, 20.132], [7.572, 3.584, 20.271], [2.817, 3.494, 22.012], [3.442, 1.917, 13.509], [4.17, 0.861, 16.794], [5.276, 0.522, 15.09], [9.137, 6.486, 12.38], [2.931, 10.396, 12.057], [9.856, 0.326, 11.522], [0.433, 0.247, 13.671], [4.003, 8.387, 15.16], [7.041, 10.682, 14.189], [7.5, 8.692, 18.436], [4.03, 8.01, 17.052], [3.278, 6.831, 14.032], [10.103, 8.499, 15.045], [6.771, 0.911, 11.014], [1.899, 8.51, 13.6], [7.843, 6.977, 20.313], [7.74, 10.275, 16.203], [4.158, 8.158, 12.645], [2.368, 8.345, 11.492], [0.462, 7.15, 16.76], [7.973, 4.232, 13.143], [2.462, 4.438, 17.079], [5.666, 3.328, 14.211], [5.74, 10.154, 12.692], [9.301, 2.104, 20.194], [6.207, 7.099, 19.231], [1.698, 9.535, 10.092], [10.432, 3.828, 20.247], [7.747, 8.264, 16.1], [2.636, 0.304, 15.365]]}, "run_times": ["melt and quench of 2 cells with the learned potential PET-MAD, 64 runs (174 atoms): 2,159 to 5,844 s each on 4 vCPUs (AMD EPYC, Intel Xeon).", "r²SCAN relaxation, 128 runs (174 atoms): 508 to 2,954 s each on 16 vCPUs (AMD EPYC, Intel Xeon).", "HSE06 single point, 4 runs (174 atoms): 959 to 1,443 s each on 16 vCPUs (AMD EPYC)."]}